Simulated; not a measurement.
{"formula": "Ti4Ru3Pt", "space_group": "Pmmm", "property": "Mössbauer parameters", "of": {"nucleus": "99Ru"}, "method": {"name": "r²SCAN", "program": "dft", "known_error": "In our tests its isomer shifts missed 11 measured ones by 0.06 mm/s on average, of a range of 1.9."}, "notes": ["The parameters are for atoms at rest. Velocities are for the γ ray of 89.4 keV. The coupling is eQVzz, for the excited level's tabulated quadrupole moment Q of +231 mb (Stone, IAEA, INDC(NDS)-0833, 2021). A site's number counts its element's sites in the structure's order.", "The isomer shift is against Ru metal, from the density at the nucleus by a straight line that is fitted to the measured shifts of 11 sites. Four of those are complex ions, which we calculated in salts of our own choice. We haven't compared this nucleus's calculated couplings with measured ones.", "Spin–orbit coupling is left out, which can move the gradients at and beside Pt. In our tests it moved some heavy elements' by next to nothing, and Bi's in Bi₂Se₃ by over half."], "structure": {"cell": {"a": 3.129, "b": 4.347, "c": 8.643}, "sites": [["Ti", "1a", 0, 0, 0], ["Ti", "1c", 0, 0, 0.5], ["Ti", "2r", 0, 0.5, 0.2423], ["Ru", "1f", 0.5, 0.5, 0], ["Ru", "2s", 0.5, 0, 0.2515], ["Pt", "1h", 0.5, 0.5, 0.5]], "relaxed_in": "r²SCAN", "starting_structure": "a calculated one from the Alexandria database"}, "values": {"sites": {"Ru1": {"isomer_shift_mm_per_s": 0.02, "quadrupole_coupling_mm_per_s": -0.18, "Vzz_1e21_V_per_m2": -2.27, "asymmetry": 0.49, "Vzz_axis": "along b"}, "Ru2": {"isomer_shift_mm_per_s": -0.02, "quadrupole_coupling_mm_per_s": -0.07, "Vzz_1e21_V_per_m2": -0.91, "asymmetry": 0.72, "Vzz_axis": "along a"}}, "mean_isomer_shift_mm_per_s": -0.01}, "ground_state": {"method": "r²SCAN", "program": "dft", "energy_above_hull_meV_per_atom": 67, "magnetic_order": "none"}, "notes_on_the_results": {"notes": ["At Ru2, a coarser mesh of k-points changes the quadrupole coupling by 0.01 mm/s.", "By Löwdin's projections, Ru1's d orbitals hold 7.44 electrons, and dxy + dx²−y² − (dxz + dyz)/2 − dz² is −0.03, with z along the axis of Vzz; Ru2's d orbitals hold 7.44 electrons, and dxy + dx²−y² − (dxz + dyz)/2 − dz² is 0.00, with z along the axis of Vzz. These counts move charge from anions to cations, so they compare only between sites with like neighbours, and to about 0.03 electron. A positive imbalance makes Vzz more positive, but uneven p orbitals, which aren't counted, often outweigh it."]}, "run_times": {"this_property": ["r²SCAN single point with electric field gradients, 2 runs (8 atoms): 17 s (1,584 k-points) and 43 s (3,328 k-points) on 16 vCPUs (Intel Xeon).", "r²SCAN single point (8 atoms, 704 k-points): 20 s on 4 vCPUs (AMD EPYC).", "Together these used 17 vCPU-minutes."]}}